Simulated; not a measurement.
{"formula": "Y5Ru2Te2", "space_group": "Cmcm", "property": "relaxed structure and formation energy", "method": {"name": "r²SCAN+rVV10", "program": "dft", "known_error": "On compounds with a large volume per atom in our tests, it missed measured formation enthalpies by 0.06 eV per atom and volumes by 1.7% on average. Its competing phases and elements may have used any of our builds. Put on one zero, their energies agreed within 0.13 meV per atom in nine of ten, but about one magnetic run in fifty ended in another state."}, "notes": ["A learned potential took the relaxation's first steps, and DFT finished it. No distortion of lower symmetry was looked for, except any that an order of spins or orbitals brings, so the crystal may be unstable against one.", "The values with spin–orbit coupling rest on a further run, with no atom moved and the spins started along c. All the others leave it out.", "The hull is built from a list of measured and predicted phases of these elements, in the same method. Most of those were relaxed by a learned potential and then loosely by DFT, which in a few left the potential's cell as it was.", "In our tests the cohesive energies of 22 transition metals missed by 0.4 eV per atom on average, and a compound carries its elements' errors in proportion.", "The states at the Fermi level are averaged over about 0.1 eV.", "A label such as Y1 counts that element's sites, in the structure's order.", "The formation energy is relative to hcp Y (ferromagnetic in r²SCAN+rVV10, unlike the real metal; the moments lower that metal by about 40 meV per Y atom), hcp Ru and trigonal Te."], "caution": "Some of these results are doubtful; see the notes after them.", "structure": {"cell": {"a": 3.954, "b": 15.532, "c": 15.112}, "sites": [["Y", "4c", 0, 0.1092, 0.25], ["Y", "8f", 0, 0.2422, 0.6282], ["Y", "8f", 0, 0.4642, 0.1232], ["Ru", "4c", 0, 0.3116, 0.25], ["Ru", "4c", 0, 0.9212, 0.25], ["Te", "8f", 0, 0.1182, 0.0375]], "relaxed_in": "r²SCAN+rVV10", "before_relaxation": {"source": "a calculated one from the Open Quantum Materials Database", "space_group": "Cmcm", "cell": {"a": 4.025, "b": 15.349, "c": 15.174}, "sites": [["Y", "4c", 0, 0.109, 0.25], ["Y", "8f", 0, 0.2443, 0.6278], ["Y", "8f", 0, 0.4656, 0.1237], ["Ru", "4c", 0, 0.3109, 0.25], ["Ru", "4c", 0, 0.9182, 0.25], ["Te", "8f", 0, 0.1177, 0.0366]]}}, "values": {"formation_energy_eV_per_atom": -0.867, "energy_above_hull_meV_per_atom": 32, "cohesive_energy_eV_per_atom": 5.32, "band_gap_eV": 0.0, "states_at_fermi_level_per_eV_per_atom": 0.35, "unenhanced_sommerfeld_coefficient_mJ_per_K2_per_mol_of_atoms": 0.81, "density_g_per_cm3": 6.45, "volume_Å3_per_atom": 25.78, "magnetic_order": "antiferromagnetic", "kind_of_order_is_decided_in_this_method": false, "net_moment_μB_per_formula_unit": 0.0, "formation_energy_with_spin_orbit_eV_per_atom": -0.863, "band_gap_with_spin_orbit_eV": 0.0, "states_at_fermi_level_with_spin_orbit_per_eV_per_atom": 0.35, "dimensions_of_bonding": 3, "is_polar": false, "nearest_neighbours_Å": {"Ru–Ru": 2.61, "Y–Ru": 2.83, "Y–Te": 3.16}, "neighbours": {"Y1": "2 Ru at 2.92 and 3.14 Å, 2 Te at 3.21 Å and 8 Y (4 at 3.55 and 4 at 3.56 Å)", "Y2": "3 Ru (2 at 2.83 and 1 at 3.13 Å), 3 Te (1 at 3.16 and 2 at 3.24 Å) and 5 Y (2 at 3.55, 1 at 3.68 and 2 at 3.77 Å)", "Y3": "3 Ru (2 at 2.83 and 1 at 3.05 Å), 4 Te (2 at 3.36 and 2 at 3.38 Å) and 2 Y at 3.56 Å", "Ru1": "2 Ru at 2.61 Å and 7 Y (4 at 2.83, 2 at 3.05 and 1 at 3.14 Å)", "Ru2": "2 Ru at 2.61 Å and 7 Y (4 at 2.83, 1 at 2.92 and 2 at 3.13 Å)", "Te": "8 Y at 3.16 to 3.38 Å"}, "lowest_mixture_of_other_formulas": [{"formula": "Y6RuTe5", "space_group": "C2/m", "share_of_atoms": 0.485, "formation_energy_eV_per_atom": -1.413, "structure_is_by_analogy": true}, {"formula": "Y3Ru2", "space_group": "I4/mmm", "share_of_atoms": 0.404, "formation_energy_eV_per_atom": -0.315, "structure_is_by_analogy": true}, {"formula": "Y7Ru2Te2", "space_group": "Imm2", "share_of_atoms": 0.111, "formation_energy_eV_per_atom": -0.781, "structure_is_from": "OQMD"}], "energy_above_that_mixture_meV_per_atom": 32}, "notes_on_the_results": {"notes": ["Through its 2 Te, Y1 shares corners with 14 Y (Y–Te–Y 65 to 145°). Through its 3 Te, Y2 shares edges with 4 Y, and corners with 13 Y (Y–Te–Y 67 to 156°). Through its 4 Te, Y3 shares a face with 1 Y, edges with 6 Y, and corners with 12 Y (Y–Te–Y 65 to 156°). That count leaves out Ru.", "Another structure of this formula, one from Alexandria in space group Cmce, lies 12 meV per atom below the crystal. That structure has a formation energy of −0.879 eV per atom and 25.8 Å³ per atom, and is listed with 18 atoms in its primitive cell. On its own mesh of k-points, that structure's gap is zero in r²SCAN+rVV10.", "The relaxed crystal is itself among the listed phases, one built by analogy with a form of Y₅Fe₂Te₂.", "The magnetic order is undecided, since the lowest states are too close to rank with confidence. DFT often gives a metal weak moments that the real one lacks, so this one's may not be real."]}, "run_times": {"relaxation_and_ground_state": ["The learned potential PET-MAD, first guess at the structure, which DFT may not use (18 atoms): 12 s on 4 vCPUs (AMD EPYC).", "r²SCAN+rVV10 single point (18 atoms, 24 k-points, spin-polarised): 3.3 min on 4 vCPUs (Intel Xeon).", "r²SCAN+rVV10 single point, 13 runs: from 8 s (18 atoms, 80 k-points, light settings) to 5.5 min (36 atoms, 48 k-points, spin-polarised, light settings) on 16 vCPUs, summing to 25 min.", "r²SCAN+rVV10 relaxation, 2 runs (spin-polarised): 2.4 min (18 atoms, 80 k-points, 7 steps) and 4.0 min (36 atoms, 40 k-points, 6 steps) on 16 vCPUs (Intel Xeon).", "r²SCAN+rVV10 single point with band energies (36 atoms, 120 k-points, bands at 82 k-points, spin-polarised): 4.1 min on 16 vCPUs (Intel Xeon).", "r²SCAN+rVV10 single point with density of states, 2 runs (36 atoms, 24 k-points, 192-point k-mesh for the density of states, spin-polarised): 91 s to 2.7 min each on 16 vCPUs (Intel Xeon).", "r²SCAN+rVV10+SOC single point with density of states (36 atoms, 24 k-points, 192-point k-mesh for the density of states): 7.6 min on 16 vCPUs (Intel Xeon).", "Together these used 13 vCPU-hours."]}}